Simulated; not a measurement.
{"formula": "LaPtGa", "space_group": "Pnma", "property": "Raman spectrum", "method": {"name": "harmonic modes at Γ, from force constants by perturbation theory in r²SCAN", "program": "Our DFT code, with our own scripts for the modes and their symmetries", "known_error": "In our tests on 8 metals, half of 23 measured Raman lines were met within 2.1%, but three were 13 to 15% off."}, "notes": ["The lines' areas aren't calculated.", "The k-points can move a metal's low modes far: in our tests a denser mesh raised one by half in one metal, and made a large imaginary one real in another.", "The values leave out spin–orbit coupling."], "caution": "Some of these results are doubtful; see the notes after them.", "structure": {"cell": {"a": 7.28, "b": 4.54, "c": 7.839}, "sites": [["La", "4c", 0.0244, 0.25, 0.1948], ["Pt", "4c", 0.2848, 0.25, 0.9002], ["Ga", "4c", 0.1623, 0.25, 0.5746]], "relaxed_in": "r²SCAN", "starting_structure": "a calculated one from the Materials Project"}, "values": {"lines_allowed_by_symmetry": 18, "strongest_line_cm-1": null, "strongest_line_percent_of_area": null, "strongest_line_efficiency_1e-9_per_cm_per_sr": null, "total_efficiency_1e-9_per_cm_per_sr": null, "lines": [{"frequency_cm-1": 44, "symmetry": "Ag", "kinetic_energy_and_motion": "Pt 52%, La 29%, Ga 20%"}, {"frequency_cm-1": 67, "symmetry": "Ag", "kinetic_energy_and_motion": "Pt 93%"}, {"frequency_cm-1": 68, "symmetry": "B3g", "kinetic_energy_and_motion": "Pt 89%"}, {"frequency_cm-1": 71, "symmetry": "B1g", "kinetic_energy_and_motion": "Pt 60%, La 38%"}, {"frequency_cm-1": 77, "symmetry": "B1g", "kinetic_energy_and_motion": "La 44%, Pt 35%, Ga 21%"}, {"frequency_cm-1": 78, "symmetry": "Ag", "kinetic_energy_and_motion": "La 70%, Pt 25%"}, {"frequency_cm-1": 82, "symmetry": "B2g", "kinetic_energy_and_motion": "Pt 81%, La 16%"}, {"frequency_cm-1": 84, "symmetry": "B2g", "kinetic_energy_and_motion": "Pt 77%, La 17%"}, {"frequency_cm-1": 100, "symmetry": "Ag", "kinetic_energy_and_motion": "La 50%, Ga 29%, Pt 21%"}, {"frequency_cm-1": 100, "symmetry": "B3g", "kinetic_energy_and_motion": "La 96%"}, {"frequency_cm-1": 108, "symmetry": "B2g", "kinetic_energy_and_motion": "La 39%, Pt 36%, Ga 25%"}, {"frequency_cm-1": 114, "symmetry": "B2g", "kinetic_energy_and_motion": "La 74%, Ga 21%"}, {"frequency_cm-1": 143, "symmetry": "B2g", "kinetic_energy_and_motion": "Ga 76%, La 24%"}, {"frequency_cm-1": 151, "symmetry": "Ag", "kinetic_energy_and_motion": "Ga 64%, La 32%"}, {"frequency_cm-1": 162, "symmetry": "B3g", "kinetic_energy_and_motion": "Ga 85%"}, {"frequency_cm-1": 164, "symmetry": "Ag", "kinetic_energy_and_motion": "Ga 82%"}, {"frequency_cm-1": 176, "symmetry": "B1g", "kinetic_energy_and_motion": "Ga 78%, La 18%"}, {"frequency_cm-1": 183, "symmetry": "B2g", "kinetic_energy_and_motion": "Ga 68%, La 32%"}], "optical_modes_by_where_symmetry_allows_them": {"Raman": "6Ag + 3B1g + 6B2g + 3B3g", "infrared": "5B1u + 2B2u + 5B3u", "neither Raman nor infrared": "3Au"}}, "ground_state": {"method": "r²SCAN", "program": "our DFT code", "energy_above_hull_meV_per_atom": 0, "magnetic_order": "none"}, "notes_on_the_results": {"notes": ["In r²SCAN the crystal has no gap, so any laser would be in resonance.", "A separate calculation of its harmonic spectrum, by frozen waves, found no imaginary mode at its own wavevectors.", "The remaining notes are on the crystal's structure and ground state.", "Only estimates put some other structures of this formula higher, so one may still be lower. They rest partly on a stored DFT result in ABINIT's r²SCAN, shifted by a fit to the scale of our DFT code's r²SCAN, and partly on a structure that a learned potential relaxed, and DFT didn't."]}, "run_times": {"this_property": ["Our DFT code, r²SCAN DFPT Γ-point phonons with their ground state (12 atoms, 350 k-points): 17 min on 16 vCPUs (AMD EPYC)."]}}